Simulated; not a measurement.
{"series": "He crossing amorphous Ti–Si–N with 43 to 50% N", "what_changes": "the share of Si", "about": "These values are gathered from the members' own records, and the series may have further members that aren't given here. A pair of members is compared in the methods that have both. The methods disagree on it if two put it in opposite orders, each by more than any stated margin, and it's otherwise too close to tell if one is within that margin. Signs are counted likewise. A percentage is null where the mean size is within the margin. Agreement between methods doesn't show that they're right.", "quantities": [{"quantity": "the solution energy at a cell's lowest site, from the element's gas (or diamond, or α-boron), in eV", "methods_and_checks": ["Plane-wave PAW DFT in VASP 6.6.1, as means over periodic cells of 100 to 120 atoms that learned potentials quenched. The learned potential PET-MAD-S 1.6 mapped the guest's sites and hops. r²SCAN chose among them, and relaxed the lowest site and the highest saddle. PBEsol and RPBE are single points on those structures, scaled to their own volumes of the host, and may themselves prefer others. No value includes vibrations, and the search can miss a lower site or chain. Between the cells of one glass, the activation energy of diffusion has a standard deviation of about 15%. The solution energy's is 0.06 eV for H in alloys and 0.2 eV in nitrides and carbides (of a typical 0.4 eV), 0.2 to 0.3 eV for N, O and F (about 10%), 0.3 to 0.4 eV for B, C and Cl (35 to 50%), and 0.2, 0.45 and 0.7 eV for He, S and Ar (about 20%). Br's is 0.7 eV, as large as its typical value. A smaller difference between two hosts may be chance. This sort of case hasn't been checked against measurements. For H in metallic glasses, the same calculation mostly gave barriers that were too high, by 30 to 80%, and too low a D."], "members": [{"member": "amorphous TiN", "r²SCAN": 0.89, "PBEsol": 0.85, "RPBE": 1.03}, {"member": "amorphous Ti₄₂Si₈N₅₀", "note": "Its record lists doubts.", "r²SCAN": 0.48, "PBEsol": 0.37, "RPBE": 0.58}, {"member": "amorphous Ti₃₅Si₂₂N₄₃", "note": "Its record lists doubts.", "r²SCAN": 0.42, "PBEsol": 0.4, "RPBE": 0.56}], "agreement": {"margin": 0.05, "all methods": {"on_each_member's_sign": {"agree": 3, "disagree": 0}, "on_each_pair's_order": {"agree": 2, "disagree": 0, "too_close_to_tell": 1}}, "PBEsol against r²SCAN": {"on_each_member's_sign": {"agree": 3, "disagree": 0}, "on_each_pair's_order": {"agree": 2, "disagree": 0, "too_close_to_tell": 1}, "mean_difference": -0.0567, "mean_absolute_difference_as_percent_of_the_mean_size": 9.5, "mean_absolute_difference_in_changes_between_members_as_percent_of_their_mean_size": 19.1}, "RPBE against r²SCAN": {"on_each_member's_sign": {"agree": 3, "disagree": 0}, "on_each_pair's_order": {"agree": 2, "disagree": 0, "too_close_to_tell": 1}, "mean_difference": 0.127, "mean_absolute_difference_as_percent_of_the_mean_size": 21.2, "mean_absolute_difference_in_changes_between_members_as_percent_of_their_mean_size": 8.5}}}, {"quantity": "the activation energy of permeation: the highest saddle on the lowest endless chain, from the element's gas (or diamond, or α-boron), in eV", "methods_and_checks": ["Plane-wave PAW DFT in VASP 6.6.1, as means over periodic cells of 100 to 120 atoms that learned potentials quenched. The learned potential PET-MAD-S 1.6 mapped the guest's sites and hops. r²SCAN chose among them, and relaxed the lowest site and the highest saddle. PBEsol and RPBE are single points on those structures, scaled to their own volumes of the host, and may themselves prefer others. No value includes vibrations, and the search can miss a lower site or chain. Between the cells of one glass, the activation energy of diffusion has a standard deviation of about 15%. The solution energy's is 0.06 eV for H in alloys and 0.2 eV in nitrides and carbides (of a typical 0.4 eV), 0.2 to 0.3 eV for N, O and F (about 10%), 0.3 to 0.4 eV for B, C and Cl (35 to 50%), and 0.2, 0.45 and 0.7 eV for He, S and Ar (about 20%). Br's is 0.7 eV, as large as its typical value. A smaller difference between two hosts may be chance. This sort of case hasn't been checked against measurements. For H in metallic glasses, the same calculation mostly gave barriers that were too high, by 30 to 80%, and too low a D."], "members": [{"member": "amorphous TiN", "r²SCAN": 3.05, "PBEsol": 2.89, "RPBE": 3.09}, {"member": "amorphous Ti₄₂Si₈N₅₀", "note": "Its record lists doubts.", "r²SCAN": 2.57, "PBEsol": 2.41, "RPBE": 2.69}, {"member": "amorphous Ti₃₅Si₂₂N₄₃", "note": "Its record lists doubts.", "r²SCAN": 2.77, "PBEsol": 2.55, "RPBE": 2.8}], "agreement": {"margin": 0.05, "all methods": {"on_each_member's_sign": {"agree": 3, "disagree": 0}, "on_each_pair's_order": {"agree": 3, "disagree": 0}}, "PBEsol against r²SCAN": {"on_each_member's_sign": {"agree": 3, "disagree": 0}, "on_each_pair's_order": {"agree": 3, "disagree": 0}, "mean_difference": -0.18, "mean_absolute_difference_as_percent_of_the_mean_size": 6.4, "mean_absolute_difference_in_changes_between_members_as_percent_of_their_mean_size": 12.5}, "RPBE against r²SCAN": {"on_each_member's_sign": {"agree": 3, "disagree": 0}, "on_each_pair's_order": {"agree": 3, "disagree": 0}, "mean_difference": 0.0633, "mean_absolute_difference_as_percent_of_the_mean_size": 2.3, "mean_absolute_difference_in_changes_between_members_as_percent_of_their_mean_size": 18.8}}}, {"quantity": "the activation energy of diffusion: the highest saddle on the lowest endless chain, over the lowest site, in eV", "methods_and_checks": ["Plane-wave PAW DFT in VASP 6.6.1, as means over periodic cells of 100 to 120 atoms that learned potentials quenched. The learned potential PET-MAD-S 1.6 mapped the guest's sites and hops. r²SCAN chose among them, and relaxed the lowest site and the highest saddle. PBEsol and RPBE are single points on those structures, scaled to their own volumes of the host, and may themselves prefer others. No value includes vibrations, and the search can miss a lower site or chain. Between the cells of one glass, the activation energy of diffusion has a standard deviation of about 15%. The solution energy's is 0.06 eV for H in alloys and 0.2 eV in nitrides and carbides (of a typical 0.4 eV), 0.2 to 0.3 eV for N, O and F (about 10%), 0.3 to 0.4 eV for B, C and Cl (35 to 50%), and 0.2, 0.45 and 0.7 eV for He, S and Ar (about 20%). Br's is 0.7 eV, as large as its typical value. A smaller difference between two hosts may be chance. This sort of case hasn't been checked against measurements. For H in metallic glasses, the same calculation mostly gave barriers that were too high, by 30 to 80%, and too low a D."], "members": [{"member": "amorphous TiN", "r²SCAN": 2.16, "PBEsol": 2.04, "RPBE": 2.05}, {"member": "amorphous Ti₄₂Si₈N₅₀", "note": "Its record lists doubts.", "r²SCAN": 2.1, "PBEsol": 2.03, "RPBE": 2.11}, {"member": "amorphous Ti₃₅Si₂₂N₄₃", "note": "Its record lists doubts.", "r²SCAN": 2.35, "PBEsol": 2.15, "RPBE": 2.25}], "agreement": {"margin": 0.05, "all methods": {"on_each_member's_sign": {"agree": 3, "disagree": 0}, "on_each_pair's_order": {"agree": 2, "disagree": 1}}, "PBEsol against r²SCAN": {"on_each_member's_sign": {"agree": 3, "disagree": 0}, "on_each_pair's_order": {"agree": 2, "disagree": 0, "too_close_to_tell": 1}, "mean_difference": -0.13, "mean_absolute_difference_as_percent_of_the_mean_size": 5.9, "mean_absolute_difference_in_changes_between_members_as_percent_of_their_mean_size": 52.0}, "RPBE against r²SCAN": {"on_each_member's_sign": {"agree": 3, "disagree": 0}, "on_each_pair's_order": {"agree": 2, "disagree": 1}, "mean_difference": -0.0667, "mean_absolute_difference_as_percent_of_the_mean_size": 3.3, "mean_absolute_difference_in_changes_between_members_as_percent_of_their_mean_size": 48.0}}}]}